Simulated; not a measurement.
{"material": "amorphous SiO₂/largely crystalline HfO₂ with an oxide layer of 50% Dy and 50% Sm", "family": "dipole layers between amorphous silica and largely crystalline hafnia", "design": {"dopant": "Dy", "codopant": "Sm", "share": 50}, "added_cations_1e14_per_cm2": {"Dy": 3.63, "Sm": 3.63}, "method": "Learned potentials made this structure. NEP89 quenched the two films, and PET-MAD relaxed them, and then, with every mass set to 25 u, melted the middle of the stack at 5000 K, held it at 3200 K for 4.5 ps, cooled it to 1400 K in 9 ps and then to 100 K, and relaxed it. r²SCAN in our DFT code at 500 eV (PAW, Γ point, dipole correction) then relaxed it for up to 12 steps, towards 0.12 eV/Å. Atoms tagged 0 stayed where the potentials put them, and those tagged 2 moved as one body. The undoped stacks' and crystalline oxides' values were calculated beforehand in our DFT code, with the same PAW files. A threshold shift is the vacuum step of a blank, which is the same stack with a layer of HfO₂, less this stack's. The learned potential is poor for open 4f shells, so it melted Y in place of Dy, and only the DFT relaxation tells the two apart. There Dy is trivalent, with its 4f electrons held in the core, so their levels are left out of the gap. The learned potential is poor for open 4f shells, so it melted Y in place of Sm, and only the DFT relaxation tells the two apart. There Sm is trivalent, with its 4f electrons held in the core, so their levels are left out of the gap.", "check_against_measurements": "This method missed its check: for six elements, differences between mean shifts were 0.32 V off, where 0.25 was allowed and predicting no change gives 0.44. That supports a large change's direction, and not its size. The other quantities are unchecked. Measured with Dy alone, in other stacks: about −0.25 V from a 1 nm cap, of which an unknown share reached the interface (Van Elshocht et al., Journal of Vacuum Science and Technology B 27, 209, 2009). No measured shift was compared for Sm.", "limits": "There is no silicon channel, gate metal or fixed charge, and the layer was put at the interface by hand. The potentials have no explicit long-range electrostatics. PET-MAD's energies favour large dipoles more than r²SCAN's do, so it probably exaggerates differences between layers. The slab's free faces can set its gap. The melt's height is fixed by an assumed volume for each oxide, which the added thickness mostly repeats.", "note": "This is one small glass. Its step scatters from glass to glass by 0.6 to 1.2 V, depending on the layer, so only the mean of many is a prediction. A state's shares are as our DFT code divides it among the atoms, and another division would give other shares.", "caution": "Some of these results are doubtful; see the notes after them.", "zero_of_the_shifts": "The blank only adds HfO₂ to HfO₂, which should shift nothing, yet its vacuum step lies 0.26 ± 0.05 V from that of the stack with no layer, for an unknown cause. So the zero of these shifts is unsure by about that much, and those from the blank were mostly more negative than the measured ones.", "threshold_shift_of_all_cells_V": {"mean": -0.524, "standard_error": 0.077, "cells": 128, "mean_from_the_stack_with_no_layer": -0.259}, "r2SCAN": {"vacuum_step_hafnia_less_silica_eV": -1.071, "slab_gap_eV": 4.07, "highest_filled_state_shares": {"Si": 0.02, "O": 0.95, "Hf": 0.01, "Sm": 0.0, "Dy": 0.01}, "lowest_empty_state_shares": {"Si": 0.0, "O": 0.4, "Hf": 0.59, "Sm": 0.0, "Dy": 0.0}, "threshold_shift_V": -0.556, "largest_force_left_eV_per_angstrom": 0.105, "dopants": {"Dy": {"effective_coordination_number": 4.82, "oxygen_bond_angstrom": 2.239, "share_of_its_oxygens_on_Si": 0.59, "share_of_its_oxygens_on_Hf": 0.65}, "Sm": {"effective_coordination_number": 5.75, "oxygen_bond_angstrom": 2.297, "share_of_its_oxygens_on_Si": 0.23, "share_of_its_oxygens_on_Hf": 0.77}}, "Si_O_Si_bridges": 41, "oxygens_on_one_Si": 14, "O_O_bonds": 0}, "structure_from_the_learned_potentials": {"cell_angstrom": [10.5, 10.5, 29.0], "elements": "Si Si O O Si O O Si O Si Si Si O O O O Si Si O O O O Si O O O O O Si O Si O O O O O Si O Si O Si O O O O O O O O O Si O Si Si Si Si O Si O O O O O Si Si O O O O O O Si O O O O O O Hf O O O O O Hf O O Hf O Hf O O Hf O O O Hf Hf O Hf Hf O O Hf O O O O Hf Hf O Hf Hf Hf O O O O Hf O O O O O O O Hf O Hf Hf O O Hf O O O O Hf Hf Hf O Hf O O Sm O Dy Sm Dy O Sm O O O O O O Sm O O O Dy Dy O", "tags": "10011110111001011101001010100101101010011100011111101000111000010011101011221221211222222111112112122221121222212121111222111111212221212121112211111111111111111111", "positions_angstrom": [[1.106, 9.608, 15.381], [10.06, 7.42, 6.15], [2.42, 7.739, 7.288], [3.456, 8.139, 9.688], [9.291, 9.378, 13.42], [0.673, 3.284, 9.435], [6.506, 3.344, 10.206], [6.4, 3.985, 6.696], [8.184, 0.122, 13.345], [3.444, 3.381, 12.559], [10.212, 3.303, 13.645], [7.18, 6.887, 5.843], [9.618, 8.591, 7.201], [6.916, 0.615, 10.914], [2.889, 2.609, 8.212], [0.451, 9.333, 9.521], [1.128, 2.574, 10.851], [7.855, 3.565, 9.323], [6.654, 5.325, 5.753], [1.206, 7.569, 11.148], [2.307, 5.9, 5.492], [6.117, 7.909, 5.113], [5.546, 4.523, 10.736], [0.992, 3.598, 6.686], [4.324, 4.609, 9.698], [8.722, 7.001, 5.284], [8.518, 6.166, 12.456], [6.251, 1.048, 8.26], [8.091, 9.01, 7.566], [1.383, 7.993, 15.526], [3.432, 8.661, 8.138], [1.548, 0.996, 10.487], [3.107, 9.304, 12.069], [0.709, 1.144, 8.134], [8.419, 2.024, 9.233], [4.889, 4.062, 7.266], [8.25, 6.028, 10.909], [2.571, 5.163, 7.967], [4.986, 8.916, 5.738], [9.151, 7.224, 10.152], [1.429, 0.08, 9.1], [9.637, 9.043, 11.886], [0.806, 8.001, 5.246], [0.138, 6.085, 6.91], [6.625, 2.439, 6.115], [5.807, 0.801, 13.373], [0.566, 2.381, 14.631], [0.433, 9.985, 16.803], [0.065, 2.832, 12.06], [8.722, 4.67, 10.122], [2.812, 7.924, 11.186], [2.778, 10.134, 8.131], [10.328, 8.281, 10.631], [1.266, 2.675, 8.021], [3.678, 4.028, 8.332], [6.469, 0.862, 6.635], [6.499, 5.886, 10.879], [6.82, 10.462, 12.38], [0.15, 9.867, 14.103], [7.447, 4.266, 7.895], [7.717, 10.283, 6.579], [4.834, 8.659, 7.344], [3.55, 8.438, 5.051], [7.408, 0.725, 9.378], [1.484, 5.181, 6.741], [7.299, 7.582, 7.329], [2.536, 3.278, 11.243], [7.999, 9.734, 9.03], [0.019, 4.913, 13.967], [5.354, 0.035, 5.71], [3.5, 6.742, 12.013], [2.321, 7.546, 5.673], [2.75, 6.211, 18.171], [2.872, 2.439, 17.967], [3.693, 4.329, 23.898], [6.138, 7.823, 23.945], [8.14, 2.513, 18.229], [6.458, 6.071, 22.133], [7.575, 0.823, 22.413], [6.523, 7.816, 16.243], [3.737, 6.068, 21.937], [5.409, 5.612, 18.168], [8.487, 8.348, 14.414], [8.992, 9.571, 21.936], [7.575, 4.322, 22.419], [8.946, 7.824, 23.894], [3.692, 0.824, 23.888], [2.326, 7.82, 22.415], [6.133, 0.819, 23.938], [5.246, 5.309, 15.922], [5.66, 2.874, 18.893], [3.99, 6.469, 14.983], [9.014, 9.601, 19.888], [7.94, 4.284, 20.24], [8.939, 0.825, 23.89], [2.565, 7.751, 20.324], [6.742, 9.387, 15.167], [10.24, 6.071, 23.522], [5.019, 0.472, 19.268], [2.326, 4.322, 22.419], [4.991, 9.569, 23.517], [6.457, 2.573, 22.131], [1.212, 9.572, 22.135], [7.047, 4.296, 18.358], [5.014, 7.944, 19.626], [6.137, 4.318, 23.949], [2.661, 9.526, 18.227], [8.985, 2.576, 21.937], [4.988, 6.07, 23.525], [2.323, 0.823, 22.418], [3.736, 2.579, 21.939], [1.455, 4.432, 18.295], [7.578, 7.821, 22.419], [3.889, 2.393, 19.672], [1.207, 6.071, 22.128], [7.188, 4.334, 16.33], [8.114, 6.04, 18.328], [7.901, 7.812, 20.338], [9.452, 2.683, 19.817], [8.944, 4.329, 23.895], [3.739, 9.569, 21.933], [1.206, 2.572, 22.128], [2.616, 0.838, 20.281], [0.283, 2.777, 18.239], [2.964, 4.278, 20.023], [10.248, 0.72, 19.81], [3.787, 10.418, 13.527], [7.744, 9.683, 18.304], [10.238, 9.57, 23.524], [3.874, 6.239, 19.722], [0.888, 7.819, 23.945], [0.882, 0.823, 23.947], [4.988, 2.572, 23.524], [2.758, 4.217, 13.721], [0.886, 4.319, 23.945], [10.296, 8.119, 19.464], [3.695, 7.822, 23.887], [3.73, 9.502, 19.835], [10.237, 2.572, 23.522], [9.46, 6.165, 19.781], [7.715, 0.866, 20.292], [6.787, 0.998, 18.44], [6.462, 9.57, 22.125], [8.985, 6.073, 21.937], [1.898, 5.959, 14.634], [4.889, 9.084, 14.526], [8.478, 5.689, 14.49], [1.293, 7.849, 17.851], [2.548, 2.68, 15.391], [0.047, 4.427, 20.114], [1.305, 0.831, 18.301], [1.874, 4.534, 16.316], [3.487, 1.906, 13.276], [4.795, 3.423, 15.554], [4.907, 4.027, 12.16], [8.569, 3.316, 13.944], [6.424, 8.916, 12.444], [6.732, 7.68, 18.377], [6.339, 5.595, 14.252], [2.452, 0.039, 15.065], [0.165, 5.944, 18.083], [5.247, 7.122, 13.163], [6.742, 2.529, 14.904], [6.68, 0.662, 16.255]]}, "structure_after_r2SCAN": {"cell_angstrom": [10.5, 10.5, 29.0], "elements": "Si Si O O Si O O Si O Si Si Si O O O O Si Si O O O O Si O O O O O Si O Si O O O O O Si O Si O Si O O O O O O O O O Si O Si Si Si Si O Si O O O O O Si Si O O O O O O Si O O O O O O Hf O O O O O Hf O O Hf O Hf O O Hf O O O Hf Hf O Hf Hf O O Hf O O O O Hf Hf O Hf Hf Hf O O O O Hf O O O O O O O Hf O Hf Hf O O Hf O O O O Hf Hf Hf O Hf O O Sm O Dy Sm Dy O Sm O O O O O O Sm O O O Dy Dy O", "tags": "10011110111001011101001010100101101010011100011111101000111000010011101011221221211222222111112112122221121222212121111222111111212221212121112211111111111111111111", "positions_angstrom": [[1.504, 9.624, 15.229], [10.06, 7.42, 6.15], [2.42, 7.739, 7.288], [3.56, 8.099, 9.663], [9.654, 9.502, 13.339], [0.717, 3.282, 9.432], [6.591, 3.332, 10.146], [6.4, 3.985, 6.696], [8.533, 0.231, 13.186], [3.686, 3.252, 12.314], [10.453, 3.304, 13.568], [7.18, 6.887, 5.843], [9.618, 8.591, 7.201], [7.004, 0.612, 10.878], [2.889, 2.609, 8.212], [0.562, 9.246, 9.435], [1.283, 2.529, 10.78], [7.94, 3.552, 9.28], [6.654, 5.325, 5.753], [1.38, 7.519, 11.145], [2.307, 5.9, 5.492], [6.117, 7.909, 5.113], [5.67, 4.566, 10.613], [0.992, 3.598, 6.686], [4.409, 4.682, 9.629], [8.722, 7.001, 5.284], [8.598, 6.19, 12.387], [6.251, 1.048, 8.26], [8.091, 9.01, 7.566], [1.951, 8.077, 15.087], [3.432, 8.661, 8.138], [1.573, 0.928, 10.46], [3.315, 9.286, 12.007], [0.709, 1.144, 8.134], [8.486, 2.009, 9.152], [4.889, 4.062, 7.266], [8.38, 6.021, 10.842], [2.571, 5.163, 7.967], [4.986, 8.916, 5.738], [9.315, 7.201, 10.108], [1.447, 0.061, 9.065], [9.914, 9.081, 11.816], [0.806, 8.001, 5.246], [0.138, 6.085, 6.91], [6.625, 2.439, 6.115], [6.102, 0.71, 13.368], [0.802, 2.38, 14.543], [1.067, 9.753, 16.769], [0.305, 2.845, 12.003], [8.83, 4.645, 10.069], [2.982, 7.896, 11.184], [2.778, 10.134, 8.131], [10.509, 8.225, 10.588], [1.266, 2.675, 8.021], [3.678, 4.028, 8.332], [6.469, 0.862, 6.635], [6.635, 5.914, 10.748], [7.13, 10.459, 12.332], [0.497, 10.034, 14.031], [7.447, 4.266, 7.895], [7.717, 10.283, 6.579], [4.834, 8.659, 7.344], [3.55, 8.438, 5.051], [7.455, 0.734, 9.33], [1.484, 5.181, 6.741], [7.299, 7.582, 7.329], [2.781, 3.124, 10.995], [8.02, 9.726, 9.023], [0.24, 4.91, 13.872], [5.354, 0.035, 5.71], [3.657, 6.728, 12.066], [2.321, 7.546, 5.673], [4.027, 5.88, 17.674], [3.884, 2.464, 17.725], [4.858, 4.182, 23.504], [7.303, 7.677, 23.552], [9.158, 2.401, 17.795], [7.623, 5.925, 21.74], [8.74, 0.677, 22.019], [6.975, 7.628, 15.873], [4.902, 5.922, 21.543], [6.483, 5.476, 18.103], [8.926, 8.452, 14.333], [10.156, 9.424, 21.543], [8.74, 4.176, 22.026], [10.11, 7.677, 23.5], [4.857, 0.678, 23.495], [3.491, 7.674, 22.021], [7.298, 0.672, 23.544], [5.535, 5.18, 15.899], [6.712, 2.733, 18.56], [4.358, 6.374, 14.864], [10.165, 9.458, 19.453], [9.026, 4.185, 19.859], [10.104, 0.679, 23.496], [3.654, 7.593, 19.865], [7.074, 9.308, 14.912], [11.404, 5.925, 23.128], [6.112, 0.361, 18.994], [3.491, 4.176, 22.026], [6.156, 9.423, 23.123], [7.622, 2.427, 21.737], [2.376, 9.426, 21.741], [8.066, 4.159, 18.002], [6.138, 7.81, 19.355], [7.302, 4.172, 23.555], [3.884, 9.387, 17.758], [10.15, 2.43, 21.543], [6.154, 5.923, 23.131], [3.488, 0.677, 22.024], [4.901, 2.433, 21.545], [2.488, 4.234, 18.049], [8.743, 7.674, 22.025], [4.971, 2.268, 19.362], [2.372, 5.924, 21.734], [7.623, 4.221, 16.047], [9.242, 5.841, 17.8], [9.052, 7.643, 19.931], [10.492, 2.495, 19.394], [10.108, 4.182, 23.501], [4.904, 9.422, 21.539], [2.371, 2.425, 21.734], [3.722, 0.671, 19.901], [1.296, 2.621, 17.777], [4.02, 4.167, 19.776], [11.364, 0.602, 19.481], [4.085, 10.351, 13.455], [8.807, 9.582, 17.922], [11.403, 9.424, 23.13], [4.989, 6.082, 19.402], [2.053, 7.673, 23.551], [2.047, 0.677, 23.553], [6.153, 2.425, 23.13], [2.896, 4.046, 13.424], [2.051, 4.173, 23.551], [11.439, 7.985, 19.126], [4.86, 7.676, 23.494], [4.855, 9.354, 19.442], [11.402, 2.426, 23.128], [10.516, 6.015, 19.398], [8.859, 0.771, 19.898], [7.831, 0.87, 18.086], [7.627, 9.424, 21.732], [10.15, 5.927, 21.543], [2.251, 5.996, 14.155], [5.137, 8.992, 14.425], [8.693, 5.624, 14.424], [2.475, 7.656, 17.421], [2.844, 2.663, 15.13], [1.114, 4.208, 19.739], [2.427, 0.665, 17.92], [2.524, 4.542, 16.029], [3.826, 1.796, 13.012], [5.147, 3.338, 15.327], [5.077, 4.062, 12.036], [8.818, 3.313, 13.754], [6.847, 8.892, 12.547], [7.803, 7.537, 17.958], [6.574, 5.423, 14.134], [2.808, 0.164, 15.023], [1.314, 5.842, 17.892], [5.565, 6.999, 13.13], [7.069, 2.464, 14.731], [7.259, 0.535, 16.037]]}, "notes_on_the_results": {"known_limit": "Where our DFT code holds a lanthanide's 4f shell in the core, it uses pslibrary's PAW files with an added f projector. That projector was set by agreement with VASP, so a repeat in VASP isn't wholly independent. "}, "run_times": ["melt and quench of 2 cells with the learned potential PET-MAD, 64 runs (164 atoms): 3,714 to 6,602 s each on 4 vCPUs (AMD EPYC).", "r²SCAN relaxation in our DFT code, 128 runs (164 atoms): 125 to 1,239 s each on 16 vCPUs (AMD EPYC, Intel Xeon).", "HSE06 single point in our DFT code, 4 runs (164 atoms): 522 to 854 s each on 16 vCPUs (AMD EPYC, Intel Xeon)."]}